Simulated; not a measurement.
{"formula": "BaSeS2", "space_group": "P-42_1m", "property": "Seebeck coefficient against doping and temperature", "of": {"carriers": "holes"}, "method": {"name": "Boltzmann equation at a constant relaxation time, on HSE06's bands with spin–orbit coupling, as our own script fitted them to its levels and r²SCAN's", "program": "The DFT code and BoltzTraP2 26.3.1", "known_error": "In our only tests with gaps over 1 eV in r²SCAN, on three oxides and TiCoSb, whose gaps reach 2.2 eV, it fell short of all 14 measured coefficients, typically by a third."}, "notes": ["BoltzTraP2 interpolated the bands from 101 k-points that symmetry leaves distinct, and misses further points near the edges by about 1 meV.", "Each mass is that of one parabolic band with as many holes and the same conductivity or Seebeck coefficient.", "The values without an axis are for grains of all orientations side by side.", "While one sign of carrier conducts, the coefficient depends on how the relaxation time changes with energy, and not on its length. The second set of values has scattering in proportion to the density of states, which in doped crystals missed measurements by more, nearly always falling short, and sometimes had the wrong sign.", "Doping only moves the Fermi level in the static crystal's bands, which is crude at 10²¹ per cm³. Phonon drag and polarons are left out, and whether the crystal can be so doped or so heated isn't calculated.", "The remaining notes are on the crystal's structure and ground state.", "The gap in r²SCAN+rVV10 is typically 20 to 30% too narrow, by our tests."], "values": {"net_doping_per_cm3": [1e+18, 1e+19, 1e+20, 1e+21], "seebeck_coefficient_microvolt_per_K": {"300 K": [593, 396, 211, 87], "600 K": [712, 514, 320, 153], "900 K": [772, 574, 377, 191]}, "seebeck_coefficient_with_scattering_by_density_of_states_microvolt_per_K": {"300 K": [508, 313, 139, 19], "600 K": [619, 421, 229, 70], "900 K": [686, 488, 292, 114]}, "seebeck_coefficient_by_axis_microvolt_per_K": {"a": {"300 K": [600, 403, 218, 95], "600 K": [724, 526, 332, 164], "900 K": [784, 586, 389, 202]}, "c": {"300 K": [581, 384, 198, 67], "600 K": [685, 487, 293, 124], "900 K": [741, 543, 346, 160]}}, "conductivity_over_relaxation_time_1e18_per_ohm_m_s": {"300 K": [0.018, 0.18, 1.8, 14], "600 K": [0.015, 0.15, 1.4, 12], "900 K": [0.012, 0.12, 1.2, 11]}, "conductivity_over_relaxation_time_by_axis_1e18_per_ohm_m_s": {"a": {"300 K": [0.017, 0.17, 1.7, 15], "600 K": [0.015, 0.15, 1.5, 14], "900 K": [0.013, 0.13, 1.3, 12]}, "c": {"300 K": [0.02, 0.2, 1.9, 13], "600 K": [0.014, 0.14, 1.4, 10], "900 K": [0.0098, 0.098, 0.96, 7.8]}}, "fermi_level_below_the_valence_band_top_eV": {"300 K": [-0.11, -0.05, 0.02, 0.14], "600 K": [-0.29, -0.17, -0.04, 0.11], "900 K": [-0.5, -0.32, -0.14, 0.06]}, "conductivity_mass_in_electron_masses": {"300 K": [1.5, 1.5, 1.6, 2.0], "600 K": [1.9, 1.9, 1.9, 2.3], "900 K": [2.4, 2.4, 2.4, 2.7]}, "seebeck_mass_in_electron_masses": {"300 K": [2.2, 2.2, 2.3, 3.1], "600 K": [2.7, 2.7, 2.8, 3.2], "900 K": [2.9, 2.9, 2.9, 3.0]}, "highest_power_factor_over_relaxation_time_1e10_W_per_m_K2_s": {"300 K": 11, "600 K": 29, "900 K": 38}, "doping_at_that_power_factor_per_cm3": {"300 K": 1e+21, "600 K": 1e+21, "900 K": 1e+21}, "seebeck_coefficient_at_that_power_factor_microvolt_per_K": {"300 K": 87, "600 K": 153, "900 K": 191}, "with_a_coefficient_of_at_least_100_microvolt_per_K": {"highest_power_factor_over_relaxation_time_1e10_W_per_m_K2_s": {"300 K": 10}, "doping_at_that_power_factor_per_cm3": {"300 K": 7e+20}, "seebeck_coefficient_at_that_power_factor_microvolt_per_K": {"300 K": 101}}, "gap_of_these_bands_eV": 2.24}, "structure": {"cell": {"a": 7.051, "c": 4.088}, "sites": [["Ba", "2a", 0, 0, 0], ["Se", "2c", 0, 0.5, 0.1783], ["S", "4e", 0.1855, 0.6855, 0.4838]], "relaxed_in": "r²SCAN+rVV10", "starting_structure": "a calculated one from the Open Quantum Materials Database"}, "ground_state": {"method": "r²SCAN+rVV10", "program": "dft", "energy_above_hull_meV_per_atom": 0, "magnetic_order": "none"}, "notes_on_the_results": {"notes": ["The bands are r²SCAN's, corrected by a fit to HSE06's own levels at 39 k-points. Near the edges the fit misses a point that is left out of it by about 2 meV, on average.", "The bands have a gap of 2.24 eV, against a gap of 1.58 eV in r²SCAN with spin–orbit coupling.", "Within 0.3 eV of their top, the valence bands have maxima at Γ (one valley), at Γ (one valley, 0.02 eV lower) and at X (2 valleys, in one spin–orbit branch, 0.20 eV lower). Valleys with a barrier of under 15 meV between them count as one. Where the coupling parts the spins, a valley that is named for a point may lie beside it.", "The highest power factor is sought among the dopings of 10¹⁷ to 10²¹ per cm³ that give the coefficient the carriers' own sign, and leave the Fermi level within 0.5 eV of the gap. At 300, 600 and 900 K it is still rising at one of those limits. At 300 K its coefficient is under 100 μV/K in size, so the carriers' own conduction of heat would leave a poor thermoelectric."]}, "run_times": {"this_property": ["r²SCAN single point, 2 runs (8 atoms): 6 s (48 k-points) and 11 s (180 k-points) on 4 vCPUs (AMD EPYC).", "r²SCAN single point with band energies, 2 runs (8 atoms, 48 k-points): 8 s (bands at 3 k-points) and 14 s (bands at 54 k-points) on 4 vCPUs (AMD EPYC).", "r²SCAN+SOC single point with band energies, 3 runs (8 atoms, 48 k-points): from 15 s (bands at 30 k-points) to 32 s (bands at 68 k-points) on 16 vCPUs, summing to 69 s.", "r²SCAN+SOC single point with band energies (8 atoms, 48 k-points, bands at 9 k-points): 24 s on 4 vCPUs (Intel Xeon).", "Gaussian-process model of a hybrid's correction to the bands, 3 runs: 1 to 2 s each on 4 vCPUs (AMD EPYC), summing to 4 s.", "HSE06+SOC single point with band energies, 2 runs (8 atoms, 45 k-points, light settings): 3.0 min (bands at 12 k-points) and 3.7 min (bands at 18 k-points) on 16 vCPUs (Intel Xeon).", "BoltzTraP2, band interpolation and Boltzmann transport (8 atoms, 14 bands, 101 irreducible k-points): 4 s on 4 vCPUs (AMD EPYC).", "BoltzTraP2, band interpolation and search for valleys (8 atoms, 14 bands, 101 irreducible k-points): 2 s on 4 vCPUs (AMD EPYC).", "Together these used 2.2 vCPU-hours."]}}